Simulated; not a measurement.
{"formula": "SnSO4", "space_group": "P2_1/c", "property": "relaxed structure and formation energy", "method": {"name": "r²SCAN", "program": "dft", "known_error": "On layered and molecular crystals in our tests, it missed measured formation enthalpies by 0.09 eV per atom on average, and without dispersion forces made volumes 4% too large. Its competing phases and elements may have used any of our builds. Put on one zero, their energies agreed within 0.13 meV per atom in nine of ten, but about one magnetic run in fifty ended in another state."}, "notes": ["The values with spin–orbit coupling rest on a further run, with no atom moved. All the others leave it out.", "The hull is built from a list of measured and predicted phases of these elements, in the same method. Most of those were relaxed by a learned potential and then loosely by DFT, which in a few left the potential's cell as it was.", "A label such as O1 counts that element's sites, in the structure's order.", "A crystal with this formula and space group has been made, but this one began from another, predicted structure, and needn't have the same arrangement of atoms.", "The formation energy is relative to grey Sn, orthorhombic S₈ and O₂ molecules.", "The gap in r²SCAN is typically 20 to 30% too narrow, by our tests."], "values": {"formation_energy_eV_per_atom": -1.464, "energy_above_hull_meV_per_atom": 45, "cohesive_energy_eV_per_atom": 4.39, "band_gap_eV": 4.74, "gap_is_direct": false, "least_direct_gap_eV": 4.76, "density_g_per_cm3": 3.92, "volume_Å3_per_atom": 15.15, "magnetic_order": "none", "formation_energy_with_spin_orbit_eV_per_atom": -1.459, "band_gap_with_spin_orbit_eV": 4.71, "least_direct_gap_with_spin_orbit_eV": 4.72, "dimensions_of_bonding": 2, "is_polar": false, "nearest_neighbours_Å": {"S–O": 1.46, "Sn–O": 2.18}, "neighbours": {"Sn": "4 O (3 at 2.18 to 2.29 and 1 at 2.70 Å) [SnO₄, all to one side, with angles of 75 to 145°; 2 more O at 3.16 to 3.23 Å]", "S": "4 O (1 at 1.46, 1 at 1.48 and 2 at 1.50 Å)", "O1": "1 S at 1.50 Å and 1 Sn at 2.21 Å (S–O–Sn 123°)", "O2": "1 S at 1.46 Å and 1 Sn at 2.70 Å (S–O–Sn 114°)", "O3": "1 S at 1.50 Å and 1 Sn at 2.18 Å (S–O–Sn 137°)", "O4": "1 S at 1.48 Å and 1 Sn at 2.29 Å (S–O–Sn 125°)"}, "lowest_mixture_of_other_formulas": [{"formula": "Sn(SO4)2", "space_group": "Pbca", "share_of_atoms": 0.611, "formation_energy_eV_per_atom": -1.45, "structure_is_from": "the Materials Project"}, {"formula": "SnO2", "space_group": "P4_2/mnm", "share_of_atoms": 0.333, "formation_energy_eV_per_atom": -1.869, "structure_is_from": "the Materials Project"}, {"formula": "S", "share_of_atoms": 0.056}], "energy_above_that_mixture_meV_per_atom": 45}, "measured": ["Measured on SnSO4 (Pnma): density 4.15 g/cm³ (experimental, not X-ray).", "Measured on SnSO4 (Pnma): density 4.15 g/cm³.", "Measured on SnSO4 (Pnma): formation enthalpy -887 kJ/mol (298.15 K).", "Measured on SnSO4 (Pnma): volume 13.87 Å³/atom (diffraction)."], "structure": {"cell": {"a": 5.233, "b": 7.53, "c": 9.234, "beta": 92.73}, "sites": [["Sn", "4e", 0.2161, 0.2516, 0.1914], ["S", "4e", 0.255, 0.6875, 0.5935], ["O", "4e", 0.0397, 0.6932, 0.1312], ["O", "4e", 0.2179, 0.6281, 0.4433], ["O", "4e", 0.2588, 0.5366, 0.6992], ["O", "4e", 0.5005, 0.2151, 0.3854]], "relaxed_in": "r²SCAN", "before_relaxation": {"source": "a calculated one from the Alexandria database", "space_group": "P2_1/c", "cell": {"a": 5.201, "b": 7.879, "c": 9.608, "beta": 91.09}, "sites": [["Sn", "4e", 0.1746, 0.2374, 0.1735], ["S", "4e", 0.2772, 0.6928, 0.6031], ["O", "4e", 0.0938, 0.6721, 0.1513], ["O", "4e", 0.2177, 0.6468, 0.4565], ["O", "4e", 0.2396, 0.5429, 0.6988], ["O", "4e", 0.4545, 0.2456, 0.3844]]}}, "notes_on_the_results": {"notes": ["DFT reaches this structure both by itself and after a learned potential has taken the relaxation's first steps. No distortion of lower symmetry was looked for, except any that an order of spins or orbitals brings, so the crystal may be unstable against one.", "Through its 4 O, Sn shares corners with 4 S. Through its 4 O, S shares corners with 4 Sn.", "The strongest bonds, judged by their lengths, form layers, and the shortest contact between those is Sn–O at 2.70 Å.", "Another structure of this formula, a measured one (COD 2106908) in space group Pnma, is level with the crystal, and its volume is about 2% smaller.", "No moments survive from a start with parallel spins.", "The band gap is indirect, from a point near k = (0.5, 0.25, 0) to the zone-boundary point k = (0.5, 0.5, 0). At their nearest, the two edges' k-points lie 0.21 Å⁻¹ apart. The least direct gap lies at a point near k = (0.5, 0.42, 0). Here k is in the reciprocal axes of the conventional cell."]}, "run_times": {"relaxation_and_ground_state": ["The learned potential PET-MAD, first guess at the structure, which DFT may not use (24 atoms): 26 s on 4 vCPUs (AMD EPYC).", "r²SCAN single point (24 atoms, 36 k-points, spin-polarised): 10 s on 16 vCPUs (AMD EPYC).", "r²SCAN single point, 2 runs (24 atoms, 24 k-points): 11 s and 21 s (spin-polarised) on 4 vCPUs (AMD EPYC).", "r²SCAN relaxation, 3 runs (24 atoms): from 11 s (16 k-points, 8 steps) to 17 s (36 k-points, 10 steps) on 16 vCPUs (AMD EPYC), summing to 42 s.", "r²SCAN single point with band energies, 2 runs (24 atoms, 36 k-points): 8 s (bands at 14 k-points) and 12 s (bands at 72 k-points) on 16 vCPUs (AMD EPYC).", "r²SCAN single point with band energies (24 atoms, 36 k-points, bands at 9 k-points): 17 s on 4 vCPUs (AMD EPYC).", "r²SCAN+SOC single point with band energies (24 atoms, 24 k-points, bands at 12 k-points): 18 s on 16 vCPUs (AMD EPYC).", "Together these used 29 vCPU-minutes."]}}